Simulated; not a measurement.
{"formula": "KCaP3O9", "space_group": "P-6c2", "property": "relaxed structure and formation energy", "method": {"name": "r²SCAN", "program": "dft", "known_error": "On oxides and halides in our tests, it missed measured formation enthalpies by 0.07 eV per atom and volumes by 1% on average. Its competing phases and elements may have used any of our builds. Put on one zero, their energies agreed within 0.13 meV per atom in nine of ten, but about one magnetic run in fifty ended in another state."}, "notes": ["A learned potential took the relaxation's first steps, and DFT finished it. No distortion of lower symmetry was looked for, except any that an order of spins or orbitals brings, so the crystal may be unstable against one.", "The hull is built from a list of measured and predicted phases of these elements, in the same method. Most of those were relaxed by a learned potential and then loosely by DFT, which in a few left the potential's cell as it was.", "A label such as O1 counts that element's sites, in the structure's order.", "The formation energy is relative to bcc K, fcc Ca, black P (measured enthalpies usually start from red P or else from white P, which lies higher) and O₂ molecules.", "Our list of phases has no other structure of this formula, so none was compared.", "The gap in r²SCAN is typically 20 to 30% too narrow, by our tests."], "values": {"formation_energy_eV_per_atom": -2.632, "energy_above_hull_meV_per_atom": 1, "cohesive_energy_eV_per_atom": 5.39, "band_gap_eV": 5.86, "gap_is_direct": false, "least_direct_gap_eV": 6.03, "density_g_per_cm3": 2.5, "volume_Å3_per_atom": 14.97, "magnetic_order": "none", "dimensions_of_bonding": 3, "is_polar": false, "nearest_neighbours_Å": {"P–O": 1.49, "Ca–O": 2.33, "K–O": 2.79}, "neighbours": {"K": "6 O at 2.79 Å [KO₆ octahedron, angles 71 to 99°]", "Ca": "6 O at 2.33 Å [CaO₆ octahedron]", "P": "4 O (2 at 1.49 and 2 at 1.60 Å)", "O1": "2 P at 1.60 Å (137° apart)", "O2": "1 P at 1.49 Å, 1 Ca at 2.33 Å and 1 K at 2.79 Å"}, "shortest_distances_of_other_pairs_Å": {"K–Ca": 3.93}, "lowest_mixture_of_other_formulas": [{"formula": "K2CaP4O12", "space_group": "I-4", "share_of_atoms": 0.679, "formation_energy_eV_per_atom": -2.591, "structure_is_by_analogy": true}, {"formula": "CaP2O6", "space_group": "Cc", "share_of_atoms": 0.321, "formation_energy_eV_per_atom": -2.721}], "energy_above_that_mixture_meV_per_atom": 1}, "measured": ["Measured at an unlisted temperature: a = 6.809 Å and c = 10.376 Å (Sandström and Boström, Acta Crystallographica E, 2004; COD 2203237). The relaxed volume is 0.6% larger. In the measured cell, the relaxed fractional coordinates put every atom within 0.02 Å of its measured place.", "Measured: volume 14.88 Å³/atom (293 K, diffraction)."], "structure": {"cell": {"a": 6.813, "c": 10.429}, "sites": [["K", "2a", 0, 0, 0], ["Ca", "2c", "1/3", "2/3", 0], ["P", "6k", 0.4352, 0.0641, 0.25], ["O", "6k", 0.4402, 0.3016, 0.25], ["O", "12l", 0.0541, 0.3845, 0.1275]], "relaxed_in": "r²SCAN", "before_relaxation": {"source": "a measured one from the Crystallography Open Database", "space_group": "P-6c2", "cell": {"a": 6.809, "c": 10.376}, "sites": [["K", "2a", 0, 0, 0], ["Ca", "2c", "1/3", "2/3", 0], ["P", "6k", 0.437, 0.0655, 0.25], ["O", "6k", 0.4401, 0.3013, 0.25], ["O", "12l", 0.0526, 0.3847, 0.128]]}}, "notes_on_the_results": {"notes": ["Through its 6 O, Ca shares corners with 6 P. Through its 4 O, P shares corners with 2 Ca and 2 P (P–O–P 137°). That count leaves out K.", "The relaxed crystal is itself among the listed phases, one from the Materials Project, and the Materials Project or the COD lists a sample in its space group.", "No moments survive from a start with parallel spins.", "The band gap is indirect, from K to Γ. The least direct gap lies at Γ."]}, "run_times": {"relaxation_and_ground_state": ["r²SCAN single point, 2 runs (28 atoms): 43 s (144 k-points) and 44 s (48 k-points, spin-polarised) on 4 vCPUs (AMD EPYC).", "r²SCAN relaxation (28 atoms, 48 k-points, 6 steps): 13 s on 16 vCPUs (AMD EPYC).", "r²SCAN single point with band energies (28 atoms, 48 k-points, bands at 22 k-points): 14 s on 16 vCPUs (AMD EPYC).", "r²SCAN single point with band energies (28 atoms, 48 k-points, bands at 12 k-points): 36 s on 4 vCPUs (AMD EPYC).", "Together these used 15 vCPU-minutes."]}}